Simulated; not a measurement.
{"formula": "Na6CuF12", "space_group": "R-3", "property": "relaxed structure and formation energy", "method": {"name": "r²SCAN", "program": "dft", "known_error": "On oxides and halides in our tests, it missed measured formation enthalpies by 0.07 eV per atom and volumes by 1% on average. Its competing phases and elements may have used any of our builds. Put on one zero, their energies agreed within 0.13 meV per atom in nine of ten, but about one magnetic run in fifty ended in another state."}, "notes": ["The hull is built from a list of measured and predicted phases of these elements, in the same method. Most of those were relaxed by a learned potential and then loosely by DFT, which in a few left the potential's cell as it was.", "In our tests the cohesive energies of 22 transition metals missed by 0.4 eV per atom on average, and a compound carries its elements' errors in proportion.", "A label such as F1 counts that element's sites, in the structure's order.", "The formation energy is relative to bcc Na, fcc Cu and F₂ molecules.", "Our list of phases has no other structure of this formula, so none was compared.", "r²SCAN can choose the wrong magnetic order, or give one to a crystal that really has none."], "caution": "Some of these results are doubtful; see the notes after them.", "structure": {"cell": {"a": 9.657, "c": 9.153}, "sites": [["Na", "18f", 0.0563, 0.4745, 0.3252], ["Cu", "3a", 0, 0, 0], ["F", "18f", 0.042, 0.1823, 0.8889], ["F", "18f", 0.0802, 0.2501, 0.3943]], "relaxed_in": "r²SCAN", "before_relaxation": {"source": "a calculated one from the Alexandria database", "space_group": "R-3", "cell": {"a": 9.758, "c": 9.447}, "sites": [["Na", "18f", 0.0653, 0.4731, 0.3212], ["Cu", "3a", 0, 0, 0], ["F", "18f", 0.0522, 0.1831, 0.8912], ["F", "18f", 0.0711, 0.2462, 0.401]]}}, "values": {"formation_energy_eV_per_atom": -2.241, "energy_above_hull_meV_per_atom": 31, "cohesive_energy_eV_per_atom": 3.34, "band_gap_eV": 0.53, "gap_is_direct": false, "least_direct_gap_eV": 1.23, "density_g_per_cm3": 2.89, "volume_Å3_per_atom": 12.97, "magnetic_order": "ferromagnetic", "kind_of_order_is_decided_in_this_method": false, "net_moment_μB_per_formula_unit": 5.0, "dimensions_of_bonding": 3, "is_polar": false, "nearest_neighbours_Å": {"Cu–F": 1.89, "F–F": 1.98, "Na–F": 2.25}, "neighbours": {"Na": "7 F at 2.25 to 2.43 Å", "Cu": "6 F at 1.89 Å [CuF₆ octahedron, angles 86 to 94°]", "F1": "1 Cu at 1.89 Å and 3 Na (1 at 2.25, 1 at 2.28 and 1 at 2.36 Å)", "F2": "1 F at 1.98 Å and 4 Na at 2.28 to 2.43 Å"}, "shortest_distances_of_other_pairs_Å": {"Na–Cu": 3.3, "Na–Na": 3.3}, "lowest_mixture_of_other_formulas": [{"formula": "Na3CuF6", "space_group": "P2_1/c", "share_of_atoms": 0.526, "formation_energy_eV_per_atom": -2.532, "structure_is_from": "the Materials Project"}, {"formula": "NaF", "space_group": "Fm-3m", "share_of_atoms": 0.316, "formation_energy_eV_per_atom": -2.951, "structure_is_from": "the Materials Project"}, {"formula": "F2", "space_group": "C2/c", "share_of_atoms": 0.158, "formation_energy_eV_per_atom": -0.048, "structure_is_from": "the Materials Project"}], "energy_above_that_mixture_meV_per_atom": 31}, "notes_on_the_results": {"notes": ["DFT reaches this structure both by itself and after a learned potential has taken the relaxation's first steps. No distortion of lower symmetry was looked for, except any that an order of spins or orbitals brings, so the crystal may be unstable against one.", "Another state ties with parallel spins, which are shown by convention.", "Through its 7 F, Na shares edges with 8 Na and 1 Cu, and corners with 2 Na and 1 Cu. Through its 6 F, Cu shares edges with 6 Na, and corners with 6 Na.", "The magnetic order is undecided, since the lowest states are too close to rank with confidence.", "The gap depends on the order: in r²SCAN and on the same k-points, another state, with a net moment of 3.0 μB per formula unit, has a gap that is 0.12 eV wider.", "The band gap runs from the top of the valence bands at the zone-boundary point k = (0.5, 0.5, 0) in the majority spin to the bottom of the conduction bands at the zone-boundary point k = (0, 1, 0.5) in the other. The least direct gap within one spin lies at the zone-boundary point k = (0, 1, 0.5). Here k is in the reciprocal axes of the conventional cell.", "Without a U, the gap in r²SCAN of a compound with moments on an open d shell can be several times too narrow."]}, "run_times": {"relaxation_and_ground_state": ["The learned potential PET-MAD, first guess at the structure, which DFT may not use (19 atoms): 16 s on 4 vCPUs (Intel Xeon).", "r²SCAN single point, 3 runs (19 atoms): from 18 s (100 k-points, light settings) to 38 s (54 k-points, spin-polarised) on 4 vCPUs (Intel Xeon), summing to 82 s.", "r²SCAN single point, 10 runs (spin-polarised): from 8 s (19 atoms, 112 k-points, light settings) to 64 s (76 atoms, 32 k-points, light settings) on 16 vCPUs (Intel Xeon), summing to 4.2 min.", "r²SCAN relaxation, 2 runs (19 atoms, spin-polarised): 18 s (81 k-points, 7 steps) and 61 s (160 k-points, 11 steps) on 16 vCPUs.", "r²SCAN single point, 23 runs (spin-polarised): from 10 s (19 atoms, 3×3×3 k-mesh, light settings) to 5.4 min (38 atoms, 80 k-points) on 4 vCPUs (Intel Xeon), summing to 34 min.", "r²SCAN single point with band energies, 3 runs (19 atoms, 160 k-points, spin-polarised): from 14 s (bands at 33 k-points) to 25 s (bands at 108 k-points) on 16 vCPUs (Intel Xeon), summing to 53 s.", "Together these used 4.1 vCPU-hours."]}}